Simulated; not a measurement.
{"formula": "Li2IrGa", "space_group": "F-43m", "property": "Bader charges", "method": {"name": "r²SCAN, with Bader's analysis of the density", "program": "our DFT code", "known_error": "In our tests on over 100 crystals, our DFT code's and VASP's mean charges of an element differed by 0.01 e in the median, and by about 0.3 e at most, in perchlorates, where our DFT code's match a calculation with all the electrons."}, "notes": ["A Bader charge is not an oxidation state: in a salt it's usually smaller, and in an alloy it also counts how the atoms share the space.", "Our own script averages the atoms' charges, and gives any maximum of the density on a bond between two like atoms of a non-metal or metalloid to those atoms.", "Electrons between the atoms, as in an electride, count as an atom's unless the density has a maximum there.", "The values leave out spin–orbit coupling."], "values": {"mean_charges_e": {"Li": 0.84, "Ir": -1.79, "Ga": 0.11}, "mean_basin_volumes_Å3": {"Li": 3.1, "Ir": 29.6, "Ga": 16.5}}, "structure": {"cell": {"a": 5.939}, "sites": [["Li", "4a", 0, 0, 0], ["Li", "4c", 0.25, 0.25, 0.25], ["Ir", "4b", 0.5, 0.5, 0.5], ["Ga", "4d", 0.75, 0.75, 0.75]], "relaxed_in": "r²SCAN", "starting_structure": "a calculated one from the Materials Project"}, "ground_state": {"method": "r²SCAN", "program": "our DFT code", "energy_above_hull_meV_per_atom": 0, "magnetic_order": "none"}, "run_times": {"this_property": ["Our DFT code, r²SCAN single point with Bader charges (4 atoms, 16×16×16 k-mesh): 10 s on 4 vCPUs (AMD EPYC)."]}}